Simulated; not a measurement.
{"formula": "CaCuO(AsO4)", "space_group": "P2_12_12_1", "property": "Bader charges", "method": {"name": "r²SCAN, with Bader's analysis of the density", "program": "our DFT code", "known_error": "In our tests on over 100 crystals, our DFT code's and VASP's mean charges of an element differed by 0.01 e in the median, and by about 0.3 e at most, in perchlorates, where our DFT code's match a calculation with all the electrons."}, "notes": ["Sites are numbered by element in the order of the structure's list, and are given only where an element's atoms differ by 0.05 e or more.", "A Bader charge is not an oxidation state: in a salt it's usually smaller, and in an alloy it also counts how the atoms share the space.", "Our own script averages the atoms' charges, and gives any maximum of the density on a bond between two like atoms of a non-metal or metalloid to those atoms.", "The remaining notes are on the crystal's structure and ground state.", "In our tests on oxides and fluorides of Cu or Ag that is beyond divalent, the gap in r²SCAN was typically 45 to 65% narrower than HSE06's, which may itself be too wide."], "caution": "The crystal's structure or ground state is in some doubt; see the notes after the results.", "values": {"mean_charges_e": {"Ca": 1.67, "Cu": 1.36, "As": 2.8, "O": -1.17}, "charges_of_unlike_sites_e": {"O1": -0.94, "O2": -1.12, "O3": -1.29, "O4": -1.24, "O5": -1.24}, "mean_basin_volumes_Å3": {"Ca": 12.4, "Cu": 8.8, "As": 7.6, "O": 14.3}}, "structure": {"cell": {"a": 5.605, "b": 7.595, "c": 9.421}, "sites": [["Ca", "4a", 0.0188, 0.2068, 0.1702], ["Cu", "4a", 0.2481, 0.7497, 1], ["As", "4a", 0.0182, 0.5564, 0.6949], ["O", "4a", 0.0018, 0.1394, 0.4171], ["O", "4a", -0.0022, 0.8538, 0.8973], ["O", "4a", 0.0802, 0.7128, 0.5753], ["O", "4a", 0.2524, 0.0692, 0.7314], ["O", "4a", 0.2456, 0.4606, 0.3022]], "relaxed_in": "r²SCAN", "starting_structure": "a calculated one from the Materials Project"}, "ground_state": {"method": "r²SCAN", "program": "our DFT code", "energy_above_hull_meV_per_atom": 71, "magnetic_order": "none"}, "notes_on_the_results": {"notes": ["The remaining notes are on the crystal's structure and ground state.", "The crystal's relaxation moved far from the starting structure."]}, "run_times": {"this_property": ["Our DFT code, r²SCAN single point with Bader charges (32 atoms, 90 k-points): 45 s on 16 vCPUs (Intel Xeon)."]}}